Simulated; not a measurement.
{"formula": "HgGa2S4", "space_group": "I-4", "property": "large polarons", "method": {"name": "r²SCAN, by Fröhlich's model and Feynman's solution of it, from the band masses, the Born charges and the vibrations at Γ", "program": "dft", "known_error": "In our tests on six simple semiconductors and halides, the electrons' coupling lay within 20% of the value that follows from measurements in five (listed by Devreese, arXiv:cond-mat/0004497) and was half of it in CuCl (whose measured phonon we took from memory), and holes, edges of d or f bands and compounds of Pb, Bi or Po weren't tested."}, "notes": ["Spin–orbit coupling is left out. Where an edge is made of the levels of Hg, other than s levels, it can change that carrier's mass severalfold, and the other values change with the mass.", "Masses are in electron masses, at the polar phonons' energy from each band edge, and α is the Fröhlich coupling. The model leaves out short-range forces, which can trap a carrier whatever its α.", "The remaining notes are on the crystal's structure and ground state.", "The gap in r²SCAN is typically 20 to 30% too narrow, by our tests."], "caution": "The crystal's structure or ground state is in some doubt; see the notes after the results.", "structure": {"cell": {"a": 5.588, "c": 10.26}, "sites": [["Hg", "2a", 0, 0, 0], ["Ga", "2b", 0, 0, 0.5], ["Ga", "2c", 0, 0.5, 0.25], ["S", "8g", 0.2306, 0.2269, 0.6365]], "relaxed_in": "r²SCAN", "starting_structure": "a measured one from the Crystallography Open Database"}, "values": {"electron_frohlich_coupling": 0.848, "electron_polaron_binding_meV": 23, "electron_polaron_mass_m_e": 0.25, "hole_frohlich_coupling": 1.72, "hole_polaron_binding_meV": 47, "hole_polaron_mass_m_e": 1.8, "mean_longitudinal_polar_phonon_meV": 27}, "ground_state": {"method": "r²SCAN", "program": "dft", "energy_above_hull_meV_per_atom": 0, "magnetic_order": "none"}, "notes_on_the_results": {"notes": ["ε∞ is 6.06 and ε₀ is 11.2, and 1/ε∞ − 1/ε₀, as a mean over directions, is 0.0761. The longitudinal polar modes that screen most lie between 8 and 48 meV. One mean stands for them only roughly.", "Electrons, at Γ: the conductivity mass is 0.22, and α uses ⟨√m⟩² = 0.21. Summed over the polar modes, α is 0.85, and with a mean phonon of 27 meV the length √(ħ/2mω) is 25.8 Å. The polaron is bound by 22.9 meV, and its mass is 0.25.", "Holes, at Γ: the conductivity mass is 1.2, and α uses ⟨√m⟩² = 0.88, over 2 bands. Summed over the polar modes, α is 1.72, and with a mean phonon of 27 meV the length √(ħ/2mω) is 12.7 Å. The polaron is bound by 47.0 meV, and its mass is 1.8. With the band's anisotropy, the coupling adds to the polaron's mass, to first order, as α = 1.89 would in a round band. The bands' mixing, which is left out, would make the polaron heavier. By direction and band, the masses run from about 0.20 to 2.7 or more, so one mass stands for them only roughly. At 0.32 Å⁻¹ from this edge the band is still within 0.05 eV of it, where even the heaviest fitted mass would put it 0.15 eV away. So the band is flatter along that way than the model takes it to be, or has another valley there, and these carriers' values are rough.", "Each band within 0.12 eV of an edge is calculated out to 0.4 Å⁻¹ from it, and interpolated smoothly between the calculated directions. The conductivity mass is from the carriers' mean squared speed in those bands, by Boltzmann's weights. Their kT is set to two fifths of the phonons' energy, so that a parabolic band's current would be carried at that energy.", "For the coupling and the range of masses, a band is taken as a parabola in each direction, which understates α and the polaron's mass where it flattens further out. Where it doesn't reach the phonons' energy, the parabola is fitted where it comes nearest to that, and is rough. In the coupling, a split-off band counts by its Boltzmann factor at 300 K, or is left out if it's over 0.04 eV away and flat in some direction. A polaron's mass is the conductivity mass times the factor that Feynman's whole solution gives for the ellipsoid that best fits its band.", "The remaining notes are on the crystal's structure and ground state.", "Learned potentials relaxed some other structures of this formula and put them higher, and DFT didn't calculate them, so one may still be lower."]}, "run_times": {"this_property": ["r²SCAN DFPT Γ-point phonons, permittivity and Born charges with their ground state (7 atoms, 5×5×5 k-mesh, further k-points of its own for the field's response): 44 s on 4 vCPUs (AMD EPYC 9R45).", "r²SCAN single point with band energies (7 atoms, 4×4×4 k-mesh, bands at 49 k-points): 11 s on 4 vCPUs (AMD EPYC).", "Together these used 3.7 vCPU-minutes."]}}